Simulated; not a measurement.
{"formula": "La8AgAl2", "space_group": "Immm", "property": "orbital make-up of the electronic states", "method": {"name": "r²SCAN, with Löwdin's projections of the states", "program": "our DFT code", "known_error": "In our tests on 61 crystals, our DFT code and VASP agreed within 0.05 eV on a centre and 1 point on a share nine times in ten, but another choice of orbitals often changes a share by 10 to 60% of itself, and typically moves a centre by 0.1 eV, or by 0.3 for an early metal's d and 0.7 for a metal's p."}, "notes": ["Our DFT code projects the states on free atoms' orbitals, made orthogonal by Löwdin's method, and our own script averages over energy, so counts and shares are approximate.", "A shell's centre is the mean energy of the middle 80% of its filled states, over all its element's atoms, and its marks are the means around their 10% and 90% points. Its count includes its share of the bonds, so a formally empty shell has one too.", "Energies are from the Fermi level, and states are counted down to −12 eV, or −17 for La 5d and Al 3p. A shell may have gaps between its marks, so its centre is a mean and needn't be a level. Weight in a distant band can pull a mark far out, and the centre too.", "Densities of states are of both spins, and are converged to about 5%, except beside narrow peaks and in dips. Those at the Fermi level are averaged over about 0.1 eV, so beside a steep edge they take in its tail.", "The rest of the states lies in shells that aren't named, such as most elements' outer s, or in no orbital, as between the atoms. Most metals' empty p shells aren't projected on, so their neighbours' counts and shares take in part of that weight.", "The d shell of La is wide enough to take in part of the neighbours' states, so its weight in the filled states and at the Fermi level can be too high.", "The f shell of La is empty in the free atom, so its count is mixed in from other states, and its weight in the filled states and at the Fermi level depends much on the projection."], "structure": {"cell": {"a": 5.158, "b": 9.04, "c": 14.784}, "sites": [["La", "4g", 0, 0.339, 0], ["La", "4i", 0, 0, 0.1431], ["La", "8l", 0, 0.218, 0.3468], ["Ag", "2b", 0, 0.5, 0.5], ["Al", "4j", 0.5, 0, 0.2977]], "relaxed_in": "r²SCAN", "starting_structure": "a calculated one from the Alexandria database"}, "values": {"filled_shells": {"La 5d": {"electrons_per_atom": 2.3, "centre_eV": -1.19, "lower_mark_eV": -3.5, "upper_mark_eV": -0.2}, "La 4f": {"electrons_per_atom": 0.1, "centre_eV": -0.84, "lower_mark_eV": -2.8, "upper_mark_eV": -0.1}, "Ag 4d": {"electrons_per_atom": 9.7, "centre_eV": -4.78, "lower_mark_eV": -4.9, "upper_mark_eV": -4.7}, "Al 3p": {"electrons_per_atom": 2.0, "centre_eV": -1.42, "lower_mark_eV": -2.1, "upper_mark_eV": -0.5}}, "states_at_the_fermi_level_per_eV_per_atom": 1.17, "mean_states_per_eV_per_atom_in_ranges_from_the_fermi_level": {"−1.5 to 0 eV": 1.09, "−0.3 to 0 eV": 1.02, "0 to 0.3 eV": 1.29, "0 to 1.5 eV": 1.53}, "shares_at_the_fermi_level_percent": {"La 5d": 76, "La 4f": 8, "Al 3p": 6, "Ag 4d": 1, "the rest": 10}, "states_at_the_fermi_level_per_eV_per_atom_of_its_element": {"La 5d": 1.22, "La 4f": 0.13, "Ag 4d": 0.068, "Al 3p": 0.37}}, "ground_state": {"method": "r²SCAN", "program": "our DFT code", "energy_above_hull_meV_per_atom": 83, "magnetic_order": "none"}, "notes_on_the_results": {"notes": ["Within 1.5 eV of the Fermi level the density of states, per eV and atom and averaged over about 0.1 eV, is highest (2.17) at the upper end of that range. Within 1.5 eV of the Fermi level it is lowest (0.82) at −1.05 eV."]}, "run_times": {"this_property": ["Our DFT code, r²SCAN single point with density of states (11 atoms, 8×8×8 k-mesh, 15×15×15 k-mesh for the density of states): 4.0 min on 16 vCPUs (Intel Xeon)."]}}